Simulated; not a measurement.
{"formula": "Ba2Ni3CuSi2", "space_group": "P3m1", "property": "plasma frequency and Fermi velocity", "method": {"name": "r²SCAN", "program": "The DFT code and BoltzTraP2 26.3.1", "known_error": "In our tests on 28 metals, its plasma frequencies missed the measured ones by 13% in the median and were mostly too high, most of all in the magnets Fe and FeSn, at 1.7 and 2.6 times the measured."}, "notes": ["BoltzTraP2 interpolated the bands from 162 irreducible k-points. The sums over the Fermi surface are at 300 K, without spin–orbit coupling. The plasma frequency is Drude's, unscreened. All electrons are taken to have one mean free path λ, which isn't calculated. Correlations that make electrons heavier are left out."], "values": {"plasma_frequency_eV": 4.83, "rms_fermi_velocity_1e5_m_per_s": 5.45, "resistivity_times_mean_free_path_1e-16_ohm_m2": 12.9, "lowest_plasma_frequency_eV": 1.29, "highest_plasma_frequency_eV": 5.84, "resistivity_times_mean_free_path_along_best_axis_1e-16_ohm_m2": 8.96, "resistivity_times_mean_free_path_along_worst_axis_1e-16_ohm_m2": 110}, "structure": {"cell": {"a": 4.066, "c": 11.214}, "sites": [["Ba", "1a", 0, 0, 0], ["Ba", "1b", "1/3", "2/3", 0.4925], ["Ni", "1a", 0, 0, 0.274], ["Ni", "1a", 0, 0, 0.7189], ["Ni", "1b", "1/3", "2/3", 0.2139], ["Cu", "1b", "1/3", "2/3", 0.7763], ["Si", "1c", "2/3", "1/3", 0.2446], ["Si", "1c", "2/3", "1/3", 0.7368]], "relaxed_in": "r²SCAN", "starting_structure": "a calculated one from the Open Quantum Materials Database"}, "ground_state": {"method": "r²SCAN", "program": "dft", "energy_above_hull_meV_per_atom": 34, "magnetic_order": "none"}, "notes_on_the_results": {"notes": ["The plasma frequency is 5.84 eV in the ab plane and 1.29 along c, with a root mean square of 4.83. On their own k-mesh, these sums have 0.60 states per eV and atom at the Fermi level.", "The resistivity times λ is 8.96 × 10⁻¹⁶ Ω m² in the ab plane and 110 along c, with a harmonic mean of 12.9."]}, "run_times": {"this_property": ["r²SCAN single point with band energies (8 atoms, 400 k-points, bands at 69 k-points): 28 s on 4 vCPUs (AMD EPYC).", "r²SCAN single point with band energies, 2 runs (8 atoms, 400 k-points): 16 s (bands at 162 k-points) and 23 s (bands at 320 k-points) on 16 vCPUs (AMD EPYC).", "BoltzTraP2, band interpolation and Boltzmann transport, 2 runs (8 atoms, 5 bands): 5 s (69 irreducible k-points) and 6 s (162 irreducible k-points) on 4 vCPUs (AMD EPYC).", "Together these used 13 vCPU-minutes."]}}